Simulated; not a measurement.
{"formula": "MnGa4", "space_group": "Im-3m", "property": "surface energy and work function", "of": {"face": "(1 0 0)", "terminations": ["4 Ga, with Mn at 1.39 Å beneath it as cut", "Mn, with 4 Ga at 1.39 Å beneath it as cut"]}, "method": {"name": "r²SCAN on a slab", "program": "dft", "known_error": "In our r²SCAN tests on four faces of Fe and Ni, work functions were 0.25 to 1.0 eV too low, and Fe's mean surface energy matched measurement; other magnets' are untested."}, "notes": ["The slab was started in the crystal's magnetic order, and no other was tried at the face.", "The surface stress is rough: in our test on one face of a metal, it went from 0.8 to 1.9 N/m with the mesh and the thickness.", "The moments are sizes, for each element's outermost atoms, however deep those lie. Each is within a sphere whose radius is about 0.4 of its atom's shortest bond, so a change in that bond at the face changes the value by that alone.", "The cut breaks 12.9 Ga–Ga (2.78 Å) and 12.9 Mn–Ga (2.41 Å) bonds per nm², for the two new faces together.", "The slab's two sides differ, so its energy and stress are their means, and any pair of numbers is in the order of the terminations.", "The slab is bare and stoichiometric. A learned potential (PET-OMat) chose its cut and starting positions, from which r²SCAN relaxed it, with its middle held. A reconstruction may have been missed, and no other thickness was tried.", "The remaining notes are on the crystal's structure and ground state.", "r²SCAN can give a metal moments that are too large, or that the real one lacks, and can choose the wrong order."], "caution": "Some of these results are doubtful; see the notes after them.", "structure": {"cell": {"a": 5.568}, "sites": [["Mn", "2a", 0, 0, 0], ["Ga", "8c", 0.25, 0.25, 0.25]], "relaxed_in": "r²SCAN", "starting_structure": "a calculated one from the Materials Project", "slab": {"atoms": 20, "thickness_A": 11.1, "surface_cell": {"a": 5.57, "b": 5.57, "gamma": 90.0}}}, "values": {"mean_surface_energy_J_per_m2": 1.3, "work_function_eV": [4.25, 3.63], "mean_tensile_surface_stress_averaged_over_directions_N_per_m": 0.2, "outer_atoms_move_out_from_slab_middle_A": [{"Ga": -0.03}, {"Mn": 0.01}], "moment_within_spheres_of_topmost_atoms_μB": [{"Mn": 1.93}, {"Mn": 3.56}], "their_moment_within_spheres_in_the_crystal_μB": [{"Mn": 1.9}, {"Mn": 1.9}]}, "ground_state": {"method": "r²SCAN", "program": "dft", "energy_above_hull_meV_per_atom": 0, "magnetic_order": "antiferromagnetic"}, "notes_on_the_results": {"notes": ["Another cut of this face, which the learned potential puts about as low or lower, wasn't calculated to the end or failed a check."]}, "run_times": {"this_property": ["The learned potential PET-OMat, screening and relaxations of candidate slabs, 3 runs (at most 96 atoms): from 30 s (1 face) to 2.3 min (7 faces) on 16 vCPUs, summing to 3.6 min.", "r²SCAN relaxation in a fixed cell, 4 runs (spin-polarised, cell with vacuum): from 99 s (20 atoms, 49 k-points, 5 steps) to 27 min (50 atoms, 20 k-points, 6 steps) on 16 vCPUs (AMD EPYC), summing to 37 min.", "r²SCAN relaxation in a fixed cell (20 atoms, 49 k-points, spin-polarised, cell with vacuum, 4 steps): 4.8 min on 32 vCPUs (AMD EPYC).", "r²SCAN single point, 8 runs (spin-polarised): from 28 s (10 atoms, 1,200 k-points) to 34 min (50 atoms, 42 k-points, cell with vacuum) on 16 vCPUs, summing to 51 min.", "r²SCAN relaxation in a fixed cell, with its SCF unconverged (20 atoms, 49 k-points, spin-polarised, cell with vacuum): 4.4 min on 16 vCPUs (AMD EPYC).", "r²SCAN single point with band energies (20 atoms, 100 k-points, bands at 28 k-points, spin-polarised, cell with vacuum): 3.9 min on 16 vCPUs (AMD EPYC).", "Together these used 29 vCPU-hours.", "These runs were for 5 cuts of its faces together."]}}